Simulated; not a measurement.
{"formula": "Mn2ScO5", "space_group": "Pbam", "property": "lattice thermal conductivity", "of": {"temperature_K": 300}, "method": {"name": "harmonic phonons by finite displacements in r²SCAN+U", "program": "Our DFT code for the forces and phonopy 4.13 for the interpolation, with our own scripts for the force constants and sums", "known_error": "In our tests of r²SCAN, 11 of 136 crystals with a measured structure had an imaginary mode, and in 7 crystals whose lowest mode was at 20i to 73i cm⁻¹, VASP's lay within 9 cm⁻¹ of it."}, "notes": ["Wavevectors q are in the reciprocal axes of the conventional cell.", "The remaining notes are on the crystal's structure and ground state.", "In our tests on oxides, the gap in r²SCAN with a U missed measured ones by 0.5 eV on average, and was about as often too wide as too narrow.", "r²SCAN+U can choose the wrong magnetic order, or give one to a crystal that really has none."], "caution": "Some of these results are doubtful; see the notes after them.", "structure": {"cell": {"a": 7.17, "b": 8.123, "c": 5.606}, "sites": [["Mn", "4e", 0, 0, 0.2471], ["Mn", "4g", 0.0916, 0.3443, 0], ["Sc", "4h", 0.1459, 0.6604, 0.5], ["O", "4f", 0, 0.5, 0.2385], ["O", "4g", 0.1381, 0.9094, 0], ["O", "4h", 0.1585, 0.9273, 0.5], ["O", "8i", 0.1332, 0.1987, 0.2601]], "relaxed_in": "r²SCAN+U (U = 1.7 eV on Mn)", "starting_structure": "a calculated one from the Materials Project"}, "values": {"conductivity_W_per_m_K": null}, "ground_state": {"method": "r²SCAN+U", "program": "our DFT code", "energy_above_hull_meV_per_atom": 8, "magnetic_order": "antiferromagnetic"}, "notes_on_the_results": {"notes": ["No conductivity was calculated, since the Boltzmann equation needs every phonon to be real.", "There are imaginary modes at 2 of the 8 wavevectors that were calculated. The lowest calculated mode is 58i cm⁻¹ at q = (0, 1/2, 0). It has 53% of its kinetic energy on O, 25% on Mn and 22% on Sc. O moves furthest. So the crystal would distort at 0 K, unless zero-point motion prevents it. Heat can make such a structure stable, which harmonic phonons can't show.", "The remaining notes are on the crystal's structure and ground state.", "Learned potentials relaxed some other structures of this formula and put them higher, and DFT didn't calculate them, so one may still be lower."]}, "run_times": {"this_property": ["Our DFT code, r²SCAN+U single point, 123 runs (spin-polarised): from 32 s (32 atoms, 96 k-points) to 7.0 min (64 atoms, 48 k-points) on 16 vCPUs, summing to 5.7 h.", "Our DFT code, PBEsol+U single point, 2 runs (32 atoms, 36 k-points, spin-polarised): 31 to 36 s each on 4 vCPUs (Intel Xeon).", "Our DFT code, PBEsol+U single point (32 atoms, 120 k-points, spin-polarised): 87 s on 16 vCPUs (Intel Xeon).", "Our DFT code, PBEsol+U search for the lowest filling of the orbitals (32 atoms, 12 k-points, spin-polarised, light settings): 29 s on 4 vCPUs (Intel Xeon).", "Our DFT code, PBEsol+U relaxation (32 atoms, 36 k-points, spin-polarised, 7 steps): 44 s on 16 vCPUs (Intel Xeon).", "Our DFT code, PBEsol+U single point with band energies, 4 runs (32 atoms, 120 k-points, spin-polarised): from 15 s (bands at 30 k-points) to 31 s (bands at 10 k-points) on 16 vCPUs, summing to 86 s.", "Our DFT code, PBEsol+U DFPT permittivity and Born charges with their ground state (32 atoms, 72 k-points, further k-points of its own for the field's response, spin-polarised): 4.3 min on 16 vCPUs (Intel Xeon).", "phonopy, phonon spectrum and thermal properties from given force constants (32 atoms): 9 s on 4 vCPUs (AMD EPYC).", "phonopy, phonon density of states from given force constants (32 atoms): 5 s on 4 vCPUs (AMD EPYC).", "Together these used 93 vCPU-hours."]}}